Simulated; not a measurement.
{"formula": "La5Mo2O12", "space_group": "P1", "property": "magnetic ground state among collinear orders", "method": {"name": "r²SCAN+U (U = 2.7 eV on Mo)", "program": "dft", "known_error": "On oxides and halides with a U in our tests, it told rightly whether a magnet has a net moment or is an antiferromagnet in 158 of 184, missed measured ordered moments by 0.3 μB on average, and gave an order to 10 of 11 that really have none. Its competing phases and elements may have used one too. Put on one zero, their energies agreed within 0.13 meV per atom in nine of ten, but about one magnetic run in fifty ended in another state."}, "notes": ["The moments are spins alone, and a site's is that within a sphere whose radius is about 0.4 of its atom's shortest bond. That holds only a third to three quarters of a 4d or 5d ion's spin.", "A label such as Mo1 counts that element's sites, in the structure's order.", "The gap in r²SCAN+U may be too narrow, but a U on Mo or W can also open a gap in a crystal that is really a metal.", "With a U, an order of the d orbitals can distort a crystal far more than it really does."], "caution": "Some of these results are doubtful; see the notes after them.", "values": {"magnetic_order": "antiferromagnetic", "kind_of_order_is_decided_in_this_method": true, "net_moment_μB_per_formula_unit": 0.0, "site_moments_μB": {"Mo1": [0.5, -0.5], "Mo2": [1.04, -1.04], "O4": [0.04, -0.04], "O5": [0.03, -0.03], "O7": [0.03, -0.03]}, "list_of_orders": [{"order": "the ground state's order (spins opposed in all of the Mo–Mo pairs at 2.90 Å, none at 3.23 Å, half at 6.45 Å and none at 7.82 Å)", "energy_meV_per_magnetic_atom": -29}, {"order": "spins opposed in all of the Mo–Mo pairs at 2.90 Å, none at 3.23 Å, half at 6.45 Å and all at 7.82 Å", "energy_meV_per_magnetic_atom": -29}, {"order": "spins opposed in all of the Mo–Mo pairs at 2.90 Å, all at 3.23 Å, none at 6.45 Å and none at 7.82 Å", "energy_meV_per_magnetic_atom": -1.4}, {"order": "spins opposed in all of the Mo–Mo pairs at 2.90 Å, all at 3.23 Å, none at 6.45 Å and all at 7.82 Å", "energy_meV_per_magnetic_atom": -1.3}, {"order": "spins opposed in all of the Mo–Mo pairs at 2.90 Å, all at 3.23 Å, all at 6.45 Å and none at 7.82 Å", "energy_meV_per_magnetic_atom": 0}]}, "structure": {"cell": {"a": 6.127, "b": 7.141, "c": 7.823, "alpha": 105.71, "beta": 90.06, "gamma": 115.33}, "sites": [["La", "1a", 0, 0, 0], ["La", "1a", 0.0043, 0.9998, 0.5273], ["La", "1a", 0.3819, 0.7656, 0.7167], ["La", "1a", 0.388, 0.7633, 0.1893], ["La", "1a", 0.6922, 0.3826, 0.8552], ["Mo", "1a", 0.4666, 0.3814, 0.359], ["Mo", "1a", 0.9382, 0.3821, 0.3531], ["O", "1a", 0.1005, 0.6964, 0.9384], ["O", "1a", 0.1214, 0.7045, 0.4385], ["O", "1a", 0.2001, 0.3802, 0.525], ["O", "1a", 0.2096, 0.3842, 0.1835], ["O", "1a", 0.2857, 0.0764, 0.2803], ["O", "1a", 0.2895, 0.0734, 0.7811], ["O", "1a", 0.5914, 0.6868, 0.4321], ["O", "1a", 0.5987, 0.6924, 0.9354], ["O", "1a", 0.6912, 0.3846, 0.541], ["O", "1a", 0.6982, 0.3781, 0.1764], ["O", "1a", 0.7858, 0.0676, 0.7757], ["O", "1a", 0.7995, 0.0592, 0.2827]], "relaxed_in": "r²SCAN+U (U = 2.7 eV on Mo)", "starting_structure": "a calculated one from the Alexandria database"}, "ground_state": {"method": "r²SCAN+U", "program": "dft", "energy_above_hull_meV_per_atom": 0}, "notes_on_the_results": {"notes": ["By their coarse meshes of k-points, the list's energies can be several meV off.", "The crystal's structure is within 0.1 Å of space group C2.", "The crystal's relaxation began in space group C2/m with 19 atoms in the primitive cell, and didn't keep that symmetry.", "Spins are opposed in all of the Mo2–Mo2 pairs at 6.13 Å and in half at 7.14 Å. The spins form alternating (100) layers, 5.5 Å apart.", "This is the lowest state found from 13 collinear starts. The list's distances and energies, per magnetic atom, are from rougher runs with fewer k-points, on the structure to which parallel spins first relaxed. With the two compared states relaxed and with the full k-points, this state lies 25 meV per magnetic atom below the state that parallel spins led to. Some spins of a parallel start turned over by themselves, so there is no relaxed parallel state to compare with. The list leaves out further states, from +0.1 up. The atoms that count as magnetic here are half of the Mo.", "The state that parallel spins led to gains 30 meV per magnetic atom by a distortion that changes the crystal's symmetry, to which an opposed order led, and the comparison allows for that.", "The electrons with a U may settle in several states, and this is the lowest that a search found in this cell. The orbitals with a U have less symmetry than the starting structure, and the atoms were free to follow.", "A U works against bonds between atoms of Mo or W, and favours moments in their place: in our tests with r²SCAN, it removed the pairs of MoO₂'s measured structure, and took the real La₂Mo₂O₇ from 9 to 67 meV per atom above the hull. Here such atoms have moments and lie near enough to bond, so those moments, the structure and any gap may be false, and the crystal may seem more stable than it is."]}}